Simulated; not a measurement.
{"series": "Core levels after adsorption of water and the alcohols, ROH, on hydroxylated monoclinic HfO₂(-111), with 2.3 terminal OH, 2.3 bridging OH and 2.3 H₂O per nm²", "what_changes": "the group R", "about": "These values are gathered from the members' own records, and the series may have further members that aren't given here. A pair of members is compared in the methods that have both. The methods disagree on it if two put it in opposite orders, each by more than any stated margin, and it's otherwise too close to tell if one is within that margin. Signs are counted likewise. A percentage is null where the mean size is within the margin. Agreement between methods doesn't show that they're right.", "quantities": [{"quantity": "O 1s binding energy from the clean face's vacuum level, in eV", "methods_and_checks": ["Plane-wave PAW DFT in VASP 6.6.1, as the difference of total energies with and without a core hole, corrected on a surface for the hole's periodic images. Each functional takes the same structure, which r²SCAN+rVV10 in our DFT code relaxed, mostly from a learned potential's proposal. Each element's binding energies are tied to one measured line, so the functionals' agreement on their size shows little, and it's their changes between members that test them. The runs have a frozen core, and on our test molecules r²SCAN's 2p shifts of Al, Si, P and S were on average 6 to 7% larger than all-electron PySCF's, by up to 0.6 eV, and some metals' were off by as large a share or more. A small shift whose initial- and final-state parts nearly cancel can be off by a larger one. A member with unlike atoms of an element gives the sort that its note names. Unless the quantity names an element, that atom can be of another element from one member to the next, as the one that binds comes first. Outside metals each face has its own zero, its vacuum level, so a change of binding energy between faces includes that of their potentials, and spectra wouldn't show it as it stands. Members can differ in their site and coverage, and their own records have the known errors."], "members": [{"member": "H2O", "note": "1s of O in H2O, bonded to 2 H, and to Hf of the surface; its sort is unchecked against measurements", "r²SCAN": 538.13, "HSE06": 538.15, "PBEsol": 538.03}, {"member": "MeOH", "note": "1s of O in MeOH, bonded to H and C, and to Hf of the surface; its sort is unchecked against measurements", "r²SCAN": 538.67, "HSE06": 538.69, "PBEsol": 538.64}, {"member": "EtOH", "note": "1s of O in EtOH, bonded to H and C, and to Hf of the surface; its sort is unchecked against measurements", "r²SCAN": 538.39, "HSE06": 538.4, "PBEsol": 538.37}, {"member": "iPrOH", "note": "1s of O in iPrOH, bonded to H and C, and to Hf of the surface; its sort is unchecked against measurements", "r²SCAN": 538.02, "HSE06": 538.04, "PBEsol": 538.02}], "agreement": {"margin": 0.1, "all methods": {"on_each_member's_sign": {"agree": 4, "disagree": 0}, "on_each_pair's_order": {"agree": 5, "disagree": 0, "too_close_to_tell": 1}}, "HSE06 against r²SCAN": {"on_each_member's_sign": {"agree": 4, "disagree": 0}, "on_each_pair's_order": {"agree": 6, "disagree": 0}, "mean_difference": 0.0175, "mean_absolute_difference_as_percent_of_the_mean_size": 0.0, "mean_absolute_difference_in_changes_between_members_as_percent_of_their_mean_size": 1.4}, "PBEsol against r²SCAN": {"on_each_member's_sign": {"agree": 4, "disagree": 0}, "on_each_pair's_order": {"agree": 5, "disagree": 0, "too_close_to_tell": 1}, "mean_difference": -0.0375, "mean_absolute_difference_as_percent_of_the_mean_size": 0.0, "mean_absolute_difference_in_changes_between_members_as_percent_of_their_mean_size": 14.0}}}, {"quantity": "shift of the named atom's line from the free molecule's, in eV", "methods_and_checks": ["Plane-wave PAW DFT in VASP 6.6.1, as the difference of total energies with and without a core hole, corrected on a surface for the hole's periodic images. Each functional takes the same structure, which r²SCAN+rVV10 in our DFT code relaxed, mostly from a learned potential's proposal. Each element's binding energies are tied to one measured line, so the functionals' agreement on their size shows little, and it's their changes between members that test them. The runs have a frozen core, and on our test molecules r²SCAN's 2p shifts of Al, Si, P and S were on average 6 to 7% larger than all-electron PySCF's, by up to 0.6 eV, and some metals' were off by as large a share or more. A small shift whose initial- and final-state parts nearly cancel can be off by a larger one. A member with unlike atoms of an element gives the sort that its note names. Unless the quantity names an element, that atom can be of another element from one member to the next, as the one that binds comes first. Outside metals each face has its own zero, its vacuum level, so a change of binding energy between faces includes that of their potentials, and spectra wouldn't show it as it stands. Members can differ in their site and coverage, and their own records have the known errors."], "members": [{"member": "H2O", "note": "1s of O in H2O, bonded to 2 H, and to Hf of the surface; counted from free H2O's O bonded to 2 H; its sort is unchecked against measurements", "r²SCAN": -1.77, "HSE06": -1.75, "PBEsol": -1.87}, {"member": "MeOH", "note": "1s of O in MeOH, bonded to H and C, and to Hf of the surface; counted from free MeOH's O bonded to H and C; its sort is unchecked against measurements", "r²SCAN": -0.43, "HSE06": -0.41, "PBEsol": -0.54}, {"member": "EtOH", "note": "1s of O in EtOH, bonded to H and C, and to Hf of the surface; counted from free EtOH's O bonded to H and C; its sort is unchecked against measurements", "r²SCAN": -0.37, "HSE06": -0.36, "PBEsol": -0.46}, {"member": "iPrOH", "note": "1s of O in iPrOH, bonded to H and C, and to Hf of the surface; counted from free iPrOH's O bonded to H and C; its sort is unchecked against measurements", "r²SCAN": -0.47, "HSE06": -0.45, "PBEsol": -0.55}], "agreement": {"margin": 0.1, "all methods": {"on_each_member's_sign": {"agree": 4, "disagree": 0}, "on_each_pair's_order": {"agree": 3, "disagree": 0, "too_close_to_tell": 3}}, "HSE06 against r²SCAN": {"on_each_member's_sign": {"agree": 4, "disagree": 0}, "on_each_pair's_order": {"agree": 3, "disagree": 0, "too_close_to_tell": 3}, "mean_difference": 0.0175, "mean_absolute_difference_as_percent_of_the_mean_size": 2.3, "mean_absolute_difference_in_changes_between_members_as_percent_of_their_mean_size": 0.7}, "PBEsol against r²SCAN": {"on_each_member's_sign": {"agree": 4, "disagree": 0}, "on_each_pair's_order": {"agree": 3, "disagree": 0, "too_close_to_tell": 3}, "mean_difference": -0.095, "mean_absolute_difference_as_percent_of_the_mean_size": 12.5, "mean_absolute_difference_in_changes_between_members_as_percent_of_their_mean_size": 2.4}}}, {"quantity": "shift from the substrate's own line, of a surface atom that the species has changed, in eV", "methods_and_checks": ["Plane-wave PAW DFT in VASP 6.6.1, as the difference of total energies with and without a core hole, corrected on a surface for the hole's periodic images. Each functional takes the same structure, which r²SCAN+rVV10 in our DFT code relaxed, mostly from a learned potential's proposal. Each element's binding energies are tied to one measured line, so the functionals' agreement on their size shows little, and it's their changes between members that test them. The runs have a frozen core, and on our test molecules r²SCAN's 2p shifts of Al, Si, P and S were on average 6 to 7% larger than all-electron PySCF's, by up to 0.6 eV, and some metals' were off by as large a share or more. A small shift whose initial- and final-state parts nearly cancel can be off by a larger one. A member with unlike atoms of an element gives the sort that its note names. Unless the quantity names an element, that atom can be of another element from one member to the next, as the one that binds comes first. Outside metals each face has its own zero, its vacuum level, so a change of binding energy between faces includes that of their potentials, and spectra wouldn't show it as it stands. Members can differ in their site and coverage, and their own records have the known errors."], "members": [{"member": "H2O", "note": "4f7/2 of surface Hf bonded to 6 O, and to O of the species; its sort is unchecked against measurements", "r²SCAN": 0.26, "HSE06": 0.28, "PBEsol": 0.25}, {"member": "MeOH", "note": "4f7/2 of surface Hf bonded to 6 O, and to O of the species; its sort is unchecked against measurements", "r²SCAN": 0.27, "HSE06": 0.3, "PBEsol": 0.26}, {"member": "EtOH", "note": "4f7/2 of surface Hf bonded to 6 O, and to O of the species; its sort is unchecked against measurements", "r²SCAN": 0.26, "HSE06": 0.29, "PBEsol": 0.24}, {"member": "iPrOH", "note": "4f7/2 of surface Hf bonded to 6 O, and to O of the species; its sort is unchecked against measurements", "r²SCAN": 0.28, "HSE06": 0.31, "PBEsol": 0.26}], "agreement": {"margin": 0.1, "all methods": {"on_each_member's_sign": {"agree": 4, "disagree": 0}, "on_each_pair's_order": {"agree": 0, "disagree": 0, "too_close_to_tell": 6}}, "HSE06 against r²SCAN": {"on_each_member's_sign": {"agree": 4, "disagree": 0}, "on_each_pair's_order": {"agree": 0, "disagree": 0, "too_close_to_tell": 6}, "mean_difference": 0.0275, "mean_absolute_difference_as_percent_of_the_mean_size": 10.3, "mean_absolute_difference_in_changes_between_members_as_percent_of_their_mean_size": null}, "PBEsol against r²SCAN": {"on_each_member's_sign": {"agree": 4, "disagree": 0}, "on_each_pair's_order": {"agree": 0, "disagree": 0, "too_close_to_tell": 6}, "mean_difference": -0.015, "mean_absolute_difference_as_percent_of_the_mean_size": 5.6, "mean_absolute_difference_in_changes_between_members_as_percent_of_their_mean_size": null}}}, {"quantity": "C 1s binding energy from the clean face's vacuum level, in eV", "methods_and_checks": ["Plane-wave PAW DFT in VASP 6.6.1, as the difference of total energies with and without a core hole, corrected on a surface for the hole's periodic images. Each functional takes the same structure, which r²SCAN+rVV10 in our DFT code relaxed, mostly from a learned potential's proposal. Each element's binding energies are tied to one measured line, so the functionals' agreement on their size shows little, and it's their changes between members that test them. The runs have a frozen core, and on our test molecules r²SCAN's 2p shifts of Al, Si, P and S were on average 6 to 7% larger than all-electron PySCF's, by up to 0.6 eV, and some metals' were off by as large a share or more. A small shift whose initial- and final-state parts nearly cancel can be off by a larger one. A member with unlike atoms of an element gives the sort that its note names. Unless the quantity names an element, that atom can be of another element from one member to the next, as the one that binds comes first. Outside metals each face has its own zero, its vacuum level, so a change of binding energy between faces includes that of their potentials, and spectra wouldn't show it as it stands. Members can differ in their site and coverage, and their own records have the known errors."], "members": [{"member": "MeOH", "note": "1s of C in MeOH, bonded to 3 H and O; its sort is unchecked against measurements", "r²SCAN": 292.02, "HSE06": 292.08, "PBEsol": 291.89}, {"member": "EtOH", "note": "1s of C in EtOH, bonded to 2 H, O and C; its sort is unchecked against measurements", "r²SCAN": 291.96, "HSE06": 292.04, "PBEsol": 291.88}, {"member": "iPrOH", "note": "1s of C in iPrOH, bonded to H, O and 2 C; its sort is unchecked against measurements", "r²SCAN": 291.88, "HSE06": 291.97, "PBEsol": 291.85}], "agreement": {"margin": 0.1, "all methods": {"on_each_member's_sign": {"agree": 3, "disagree": 0}, "on_each_pair's_order": {"agree": 0, "disagree": 0, "too_close_to_tell": 3}}, "HSE06 against r²SCAN": {"on_each_member's_sign": {"agree": 3, "disagree": 0}, "on_each_pair's_order": {"agree": 1, "disagree": 0, "too_close_to_tell": 2}, "mean_difference": 0.0767, "mean_absolute_difference_as_percent_of_the_mean_size": 0.0, "mean_absolute_difference_in_changes_between_members_as_percent_of_their_mean_size": null}, "PBEsol against r²SCAN": {"on_each_member's_sign": {"agree": 3, "disagree": 0}, "on_each_pair's_order": {"agree": 0, "disagree": 0, "too_close_to_tell": 3}, "mean_difference": -0.08, "mean_absolute_difference_as_percent_of_the_mean_size": 0.0, "mean_absolute_difference_in_changes_between_members_as_percent_of_their_mean_size": null}}}]}